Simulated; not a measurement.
{"formula": "Cr3Zn2N", "space_group": "P4_132", "property": "magnetocrystalline anisotropy and orbital moments", "method": {"name": "r²SCAN with spin–orbit coupling, in the projected form, by second variation, summed by tetrahedra, without the spins' canting", "program": "dft", "known_error": "On 20 ferromagnetic metals in our tests, given their measured structures and orders, it had the measured easy direction for 16 and the anisotropy constant within a factor of two for 10, but another order can reverse its sign. r²SCAN has no unique form for spins that can tilt. On 60 random magnets with small cells, in the DFT code but with smearing, older PAW data and coarser k-meshes, the spin–orbit part in its multicollinear form, which we trust less, differed from the projected form's by a median of 21%, and had the other sign for 6."}, "notes": ["The anisotropy field is 2K/M, the magnetic hardness is √(K/μ₀M²), and the bound on the energy product is for a coercivity as large as that field.", "The anisotropy is for 0 K, and includes the dipolar energy. We haven't tested the orbital moments against measurements.", "The remaining notes are on the crystal's structure and ground state.", "r²SCAN can give a metal moments that are too large, or that the real one lacks, and can choose the wrong order.", "r²SCAN puts the magnetic metals Cr, Fe and Co too low in energy beside many of their compounds, so this crystal's energy above the hull may be too high."], "caution": "The crystal's structure or ground state is in some doubt; see the notes after the results.", "values": {"anisotropy_constant_MJ_per_m3": 0.28, "anisotropy_energy_meV_per_magnetic_atom": 0.042, "easy_axis": "a", "direction_is_clear_of_the_k_point_error": true, "anisotropy_field_T": 1.4, "magnetic_hardness_parameter": 1.22, "bound_on_the_energy_product_kJ_per_m3": 46, "spin_magnetisation_T": 0.48, "orbital_moments_μB": {"spins along a": {"Cr": -0.013}, "spins along b": {"Cr": -0.013}}}, "structure": {"cell": {"a": 6.611}, "sites": [["Cr", "12d", 0.125, 0.2108, 0.4608], ["Zn", "8c", 0.0724, 0.0724, 0.0724], ["N", "4a", 0.375, 0.375, 0.375]], "relaxed_in": "r²SCAN", "starting_structure": "a guess, made by putting other elements into another crystal's structure, and relaxing or resizing it with learned potentials"}, "ground_state": {"method": "r²SCAN", "program": "dft", "energy_above_hull_meV_per_atom": 75, "magnetic_order": "ferrimagnetic", "kind_of_order_is_decided_in_this_method": false}, "notes_on_the_results": {"notes": ["In the calculated order, spins are opposed in 2/3 of the Cr–Cr pairs at 2.66 Å and in 2/3 at 2.83 Å. The real crystal's pattern can be another.", "Spin–orbit coupling is added to the collinear state by second variation. In r²SCAN the spin moments within atomic spheres are Cr 2.47 and −2.46; N −0.07 μB.", "The easy axis is a. Spins at right angles to it, along b, cost 0.042 meV per magnetic atom more, so K = 0.277 MJ/m³, to within about 0.014 from the k-points and how they are summed. The order has less symmetry than the crystal, and these directions are for one of its domains.", "In meV per magnetic atom, the energy along b less that along a is made of +0.0208 from spin–orbit coupling in second variation with smearing, −0.0013 from removing the smearing and +0.0222 from the dipolar fields between the atoms (without a sample's shape). Half the change in each element's spin–orbit energy is Cr +0.0203, Zn +0.0001, N +0.0004. That splits what two elements cause together equally between them, and would add up to the first part if second order were exact.", "Orbital moments are means over a site's atoms, projected on orthogonalised (Löwdin) atomic orbitals, in second variation, and positive where parallel to the atom's spin.", "The dipolar part is summed over the spin density of the run without spin–orbit coupling. It leaves out each atom's field on itself, taking an atom to be all the points that lie nearest to it. With touching spheres as the atoms, it would be +0.0215 meV per magnetic atom, in place of +0.0222.", "In its projected form, r²SCAN sees the spin density only along the direction that is being tested, so a tilt of the spins away from that direction has no exchange field. Symmetry lets the spins cant when they lie along some of these directions. The projected form leaves out the energy of that canting, which can exceed the whole anisotropy, and reverse its sign.", "The finest k-mesh has 1,024 points. The directions' energies are summed on it by tetrahedra, which have no smearing but converge more slowly with the k-mesh. The density, the spin and orbital moments and the elements' shares have a Gaussian smearing of 0.1 eV. The PAW data and the cutoff, of 561 eV, are the defaults of the DFT code.", "The remaining notes are on the crystal's structure and ground state.", "The magnetic order is undecided, since the lowest states are too close to rank with confidence.", "A non-collinear magnetic order, of which none was calculated, is likely to be lower.", "In its magnetic order, a distortion strains the crystal by up to 0.5% and shifts atoms by up to 0.07 Å, which is averaged out in the structure that is given."]}, "run_times": {"this_property": ["r²SCAN single point (24 atoms, 128 k-points, spin-polarised): 27 s on 8 vCPUs (Intel Xeon).", "NumPy and SciPy, dipolar sum over the spin density: 9 s on 8 vCPUs (Intel Xeon).", "r²SCAN single point with force-theorem magnetic anisotropy, continued from the converged state (24 atoms, 128 k-points, 1,024-point k-mesh for the non-self-consistent bands, spin-polarised): 5.9 min on 8 vCPUs (Intel Xeon).", "Together these used 52 vCPU-minutes."]}}